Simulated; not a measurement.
{"formula": "Y2SnS4", "space_group": "C2/m", "property": "effective masses", "method": {"name": "r²SCAN+rVV10 without spin–orbit coupling or phonons, as the bare bands' conductivity masses, averaged over each edge's carriers at 300 K", "program": "The DFT code and BoltzTraP2 26.3.1", "known_error": "In our tests against HSE06 with spin–orbit coupling, r²SCAN's mean masses were 8% off for the electrons of 12 semiconductors and 13% off for the holes of nine, which were mostly too light."}, "notes": ["A carrier's mass is the harmonic mean over directions.", "The distance to the next band is the least at one k-point, among the states within 0.1 eV of the edge.", "Coordinates of k are in the reciprocal axes of the conventional cell."], "caution": "The crystal's structure or ground state is in some doubt; see the notes after the results.", "structure": {"cell": {"a": 14.797, "b": 3.983, "c": 6.877, "beta": 115.49}, "sites": [["Y", "4i", 0.2731, 0, 0.2809], ["Sn", "2a", 0, 0, 0], ["S", "4i", 0.1323, 0, 0.4502], ["S", "4i", 0.3547, 0, 0.9963]], "relaxed_in": "r²SCAN+rVV10", "starting_structure": "a calculated one from the Alexandria database"}, "values": {"electron_mass_mₑ": 0.58, "electron_masses_by_direction_mₑ": {"at 31° from the normal to the ab plane": 0.42, "along b": 0.5, "at 11° from [10−1]": 1.4}, "electron_density_of_states_mass_mₑ": 1.2, "effective_density_of_conduction_states_at_300_K_per_cm3": 3.2e+19, "conduction_bottom_at": "Γ", "distance_to_the_next_conduction_band_eV": 0.56, "hole_mass_mₑ": 0.63, "hole_masses_by_direction_mₑ": {"at 7° from the normal to the bc plane": 0.38, "along b": 0.9, "at 7° from c": 0.94}, "hole_density_of_states_mass_mₑ": 0.69, "effective_density_of_valence_states_at_300_K_per_cm3": 1.4e+19, "valence_top_at": "zone-boundary point k = (1, 0, 0)", "distance_to_the_next_valence_band_eV": 1.34}, "ground_state": {"method": "r²SCAN+rVV10", "program": "dft", "energy_above_hull_meV_per_atom": 97, "magnetic_order": "none"}, "notes_on_the_results": {"notes": ["The remaining notes are on the crystal's structure and ground state.", "At its size, the gap in r²SCAN+rVV10 is typically 20 to 40% too narrow, by our tests, and can be under half the real one."]}, "run_times": {"this_property": ["r²SCAN+rVV10 single point with band energies (7 atoms, 48 k-points, bands at 85 k-points): 13 s on 4 vCPUs (AMD EPYC).", "r²SCAN+rVV10 single point with band energies, 4 runs (7 atoms, 48 k-points): from 6 s (bands at 288 k-points) to 9 s (bands at 320 k-points) on 16 vCPUs (AMD EPYC), summing to 32 s.", "BoltzTraP2, band interpolation and Boltzmann transport (7 atoms, 3 bands, 601 irreducible k-points): 6 s on 4 vCPUs (Intel Xeon).", "Together these used 9.8 vCPU-minutes."]}}